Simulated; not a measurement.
{"formula": "Cr3CoB3", "space_group": "Cmcm", "property": "magnetic moments under pressure", "method": {"name": "r²SCAN, from cells of slightly less and more volume with the shape and atoms relaxed, at 0 K", "program": "dft", "known_error": "In our tests of r²SCAN on three strongly magnetic metals, the net moment's fall with pressure was within 12% of the measured one in two of them, but three times too small in YFe₂, and in 29 crystals whose d ln m/d ln V was 1 or more, another meta-GGA found no magnetic order in half, and typically differed by a factor of two in the rest."}, "notes": ["r²SCAN can give V, Cr or Mn moments that are too large, or that the real metal lacks, and may then make it far too soft. In one test, on ten metals in which a third or more of the atoms were of those elements and had at least 1 μB, three bulk moduli were 24 to 43% below the measured ones, and the rest within 18%.", "The remaining notes are on the crystal's structure and ground state.", "r²SCAN puts the magnetic metals Cr, Fe and Co too low in energy beside many of their compounds, so one that has been made can seem unstable, most of all where that element is among its competing phases.", "r²SCAN can give a metal moments that are too large, or that the real one lacks, and can choose the wrong order."], "structure": {"cell": {"a": 2.973, "b": 7.964, "c": 10.256}, "sites": [["Cr", "4c", 0, 0.0027, 0.25], ["Cr", "8f", 0, 0.2912, 0.1105], ["Co", "4a", 0, 0, 0], ["B", "4c", 0, 0.7144, 0.25], ["B", "8f", 0, 0.4089, 0.6065]], "relaxed_in": "r²SCAN", "starting_structure": "a guess, made by putting other elements into another crystal's structure, and relaxing or resizing it with learned potentials"}, "values": {"log_moment_slope_with_log_volume": 6.84, "hydrostatic_bulk_modulus_GPa": 215}, "ground_state": {"method": "r²SCAN", "program": "dft", "energy_above_hull_meV_per_atom": 53, "magnetic_order": "antiferromagnetic"}, "notes_on_the_results": {"notes": ["With 2% less and more volume (steps of 0.02 in ln V), and the shape and atoms relaxed, in the same magnetic order, the pressure changes by +4.63 and −3.97 GPa, which is a bulk modulus of 215 GPa. Each 1% of volume changes a by 0.19%, b by 0.45% and c by 0.35%.", "The integral of the spin density's size, which is 0.62 μB per atom, changes by −13.73% when squeezed and by +13.63% when stretched, so d ln m/d ln V is 6.84."]}, "run_times": {"this_property": ["r²SCAN relaxation in a fixed cell, 8 runs (14 atoms, 864 k-points, spin-polarised): from 87 s (3 steps) to 4.1 min (5 steps) on 16 vCPUs (Intel Xeon), summing to 17 min."]}}